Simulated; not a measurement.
{"formula": "SrInF5", "space_group": "C2/c", "property": "refractive index and optical absorption", "method": {"name": "r²SCAN by independent particles, moved to HSE06's gap, without excitons, local fields, phonons or spin–orbit coupling", "program": "dft", "known_error": "In our tests on 54 crystals with direct gaps over 1.2 eV, it missed the refractive index measured below the gap by 3% on average, while Abbe numbers were about a quarter too high, and absorption near the edge was often only half the measured."}, "notes": ["The onsets rest on HSE06's gap, which is too narrow in such halides, and leave out excitons, which lower a real edge and so take back part of that error. In our tests on five, that gap lay from 1.5 eV under the measured edge of absorption to 0.3 above it.", "The remaining notes are on the crystal's structure and ground state.", "The gap of a halide in r²SCAN is typically 25 to 35% too narrow, by our tests."], "values": {"refractive_index_at_long_wavelengths": 1.41, "electronic_permittivity": 1.98, "refractive_index_at_589_nm": 1.41, "refractive_index_at_589_nm_by_polarisation": {"along c": 1.41, "along b": 1.41, "perpendicular to the bc plane": 1.42}, "birefringence_at_long_wavelengths": 0.01, "birefringence_at_589_nm": 0.011, "abbe_number": 87, "onset_of_direct_absorption_at_1_per_μm_eV": 7.69, "onset_above_band_gap_eV": 0.35, "onset_of_direct_absorption_at_10_per_μm_eV": 8.33, "direct_absorption_at_589_nm_per_μm": 0, "efficiency_of_an_ideal_solar_cell_0.5_μm_thick_by_direct_absorption_percent": 0.0}, "structure": {"cell": {"a": 9.679, "b": 6.948, "c": 8.185, "beta": 115.09}, "sites": [["Sr", "4e", 0, 0.4575, 0.25], ["In", "4a", 0, 0, 0], ["F", "4e", 0, 0.0839, 0.25], ["F", "8f", 0.0089, 0.2977, 0.9716], ["F", "8f", 0.2307, 0.0175, 0.6183]], "relaxed_in": "r²SCAN", "starting_structure": "a calculated one from the Alexandria database"}, "ground_state": {"method": "r²SCAN", "program": "dft", "energy_above_hull_meV_per_atom": 47, "magnetic_order": "none"}, "notes_on_the_results": {"notes": ["Every transition is moved up by 1.41 eV, which makes the least direct gap 7.40 eV, as in HSE06. The band gap in HSE06 is 7.34 eV, and without phonons nothing is absorbed between the two.", "The transition across r²SCAN's least direct gap, at Γ, is forbidden or nearly so: its Kane energy 2|p|²/m is under 0.01 eV. The first transition at that point whose mean Kane energy is 1 eV or more lies 0.25 eV higher.", "Some polarisation reaches 1 per μm at 7.64 eV, and at 7.95 eV all of them do, a spread of 0.31 eV. The first polarisation lies along b and the last perpendicular to the bc plane, 90° apart.", "Up to 14 eV, the mean ε₂, smoothed, has peaks of 1.1 at 9.6 eV and 1.7 at 13.5 eV."]}, "run_times": {"this_property": ["HSE06 single point with band energies (14 atoms, 30 k-points, bands at 5 k-points): 22 s on 16 vCPUs (AMD EPYC).", "r²SCAN single point with independent-particle optics, 2 runs (14 atoms, 75 k-points): 23 s (1 k-point for the optics, 44 empty bands) and 3.3 min (64 empty bands) on 4 vCPUs (AMD EPYC).", "Together these used 20 vCPU-minutes."]}}